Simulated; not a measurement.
{"formula": "SnSe", "space_group": "R3m", "property": "piezoelectric response", "method": {"name": "r²SCAN+rVV10, from the Berry phases and stresses of strained cells, the Born charges and the vibrations at Γ, at 0 K, with the response to a field in r²SCAN", "program": "dft", "known_error": "In our tests of r²SCAN on three crystals like wurtzite, d₃₃ was 2 to 20% from the measured one, and a soft crystal's coefficients, or those whose electrons' and atoms' parts largely cancel, can be much further off."}, "notes": ["The coefficients are the independent ones of one domain, in Voigt's notation, with x along a and y in the plane of a and b. e is for a held strain, and d for a free crystal. Both change sign in the inverted crystal.", "The values leave out spin–orbit coupling.", "The remaining notes are on the crystal's structure and ground state.", "With spin–orbit coupling a gap in r²SCAN+rVV10 is usually too narrow, so it needn't be nearer the real one than the gap without."], "caution": "Some of these results are doubtful; see the notes after them.", "values": {"largest_longitudinal_e_C_per_m2": null, "largest_longitudinal_d_pC_per_N": null, "largest_shear_d_pC_per_N": null, "size_of_hydrostatic_d_pC_per_N": null, "largest_longitudinal_g_mV_m_per_N": null, "largest_thickness_coupling_k2_percent": null, "largest_shear_thickness_coupling_k2_percent": null, "largest_clamped_film_e31f_C_per_m2": null, "largest_harvesting_figure_GPa": null, "e_C_per_m2": null, "d_pC_per_N": null}, "structure": {"cell": {"a": 4.224, "c": 10.494}, "sites": [["Sn", "3a", 0, 0, 0], ["Se", "3a", 0, 0, 0.4836]], "relaxed_in": "r²SCAN+rVV10", "starting_structure": "a calculated one from the Alexandria database"}, "ground_state": {"method": "r²SCAN+rVV10", "program": "dft", "energy_above_hull_meV_per_atom": 40, "magnetic_order": "none"}, "notes_on_the_results": {"notes": ["The numbers that follow are only as calculated, and are too unsure to count as results. In r²SCAN+rVV10 the least direct gap is only 0.17 eV, under our limit of 0.3 eV, below which the response to a field may not be converged.", "Piezoelectric stress coefficients, with x along a and y in the plane of a and b: e₁₅ = 9.36, e₂₂ = 0.86, e₃₁ = 1.95 and e₃₃ = 7.01 C/m². Strain coefficients, for a free crystal, as calculated but too unsure to count: d₁₅ = 539, d₂₂ = −141, d₃₁ = −41.7 and d₃₃ = 237 pC/N.", "Elastic constants, with the atoms free and no field: C₁₁ = 89.5, C₁₂ = 22.9, C₁₃ = 28.0, C₃₃ = 39.3, C₄₄ = 27.3 and C₁₄ = −19.0 GPa.", "The longitudinal e is largest in size along (x, y, z) = (0.00, 0.73, 0.69), at +10.10 C/m². Of that, −0.40 comes from the electrons with the atoms held, and +10.50 from the atoms' shifts, to which the vibration at 36 cm⁻¹ (60% Se and 40% Sn, by kinetic energy) gives +7.57.", "A plate's most nearly longitudinal thickness vibration has a coupling k² of up to 45.3%, with the plate's normal along c. Along it, the static permittivity with the cell held is 170, and the stiffness against stretching is 39 GPa. A shear thickness vibration's k² is up to 41.9%, with the normal along (x, y, z) = (0.00, −0.98, 0.17). Its motion is along (x, y, z) = (0.00, −0.18, 0.98), with an e of 9.33 C/m² in size and a stiffness at zero field of 26.2 GPa. The static permittivity along that normal is 520.", "A clamped film's transverse coefficient e₃₁,f is too unsure to count as a result, since a small error in the forces would change it by more than a quarter.", "The strain coefficients d are too unsure to count one by one, since together they would change by more than a quarter with C₁₁, C₂₂, … C₆₆ each 1 GPa stiffer and the vibrations stiffer by their likely error. Most of that change comes from the vibrations, the lowest of which is at 36 cm⁻¹. So stiffened, the largest longitudinal d would be 224 pC/N and the largest shear coefficient would be 413 pC/N. A plate's largest voltage coefficient g is less sensitive, and is 79.0 mV m/N in size, with the field along c. The hydrostatic coefficient, which is the polarisation that an equal pressure on all sides gives, is less sensitive, and is 154 pC/N in size. For a field along the polar axis, in whichever sense gives the larger result, the least of the three principal strain coefficients is −41.7 pC/N.", "Those oversensitive figures came out as follows: e₃₁,f 8.50 C/m², e₃₁,f²/ε 9.3 GPa, the largest longitudinal d 314.2 pC/N and the largest shear coefficient 607.7 pC/N.", "The remaining notes are on the crystal's structure and ground state.", "The crystal lies 40 meV per atom above another structure of this formula, one from the Materials Project in space group Pnma.", "In r²SCAN+rVV10, a gap as narrow as this crystal's is often half the real one, or less."]}, "run_times": {"this_property": ["r²SCAN+rVV10 finite-difference Γ-point phonons with their ground state, 2 runs (2 atoms): 11 s (9×9×9 k-mesh) and 30 s (14×14×14 k-mesh) on 16 vCPUs (Intel Xeon).", "r²SCAN DFPT permittivity and Born charges with their ground state (2 atoms, 9×9×9 k-mesh, 14×14×14 k-mesh for the density and further k-points of its own for the field's response): 2.6 min on 4 vCPUs (Intel Xeon).", "r²SCAN+rVV10 single point with Berry-phase polarisation, 5 runs (2 atoms, 11×11×11 k-mesh): 17 to 34 s each on 4 vCPUs (AMD EPYC), summing to 2.4 min.", "Together these used 31 vCPU-minutes."]}}